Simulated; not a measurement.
{"formula": "RbCd2F5", "space_group": "Immm", "property": "relaxed structure and formation energy", "method": {"name": "r²SCAN", "program": "dft", "known_error": "On oxides and halides in our tests, it missed measured formation enthalpies by 0.07 eV per atom and volumes by 1% on average. Its competing phases and elements may have used any of our builds. Put on one zero, their energies agreed within 0.13 meV per atom in nine of ten, but about one magnetic run in fifty ended in another state."}, "notes": ["A learned potential took the relaxation's first steps, and DFT finished it. No distortion of lower symmetry was looked for, except any that an order of spins or orbitals brings, so the crystal may be unstable against one.", "The hull is built from a list of measured and predicted phases of these elements, in the same method. Most of those were relaxed by a learned potential and then loosely by DFT, which in a few left the potential's cell as it was.", "A label such as F1 counts that element's sites, in the structure's order.", "The formation energy is relative to bcc Rb, hcp Cd and F₂ molecules.", "Our list of phases has no other structure of this formula, so none was compared.", "The gap of a halide in r²SCAN is typically 25 to 35% too narrow, by our tests."], "structure": {"cell": {"a": 3.532, "b": 5.727, "c": 11.94}, "sites": [["Rb", "2a", 0, 0, 0], ["Cd", "4j", 0.5, 0, 0.3164], ["F", "2d", 0.5, 0, 0.5], ["F", "8l", 0, 0.256, 0.3373]], "relaxed_in": "r²SCAN", "before_relaxation": {"source": "a calculated one from the Alexandria database", "space_group": "Immm", "cell": {"a": 3.606, "b": 5.83, "c": 12.193}, "sites": [["Rb", "2a", 0, 0, 0], ["Cd", "4j", 0.5, 0, 0.3166], ["F", "2d", 0.5, 0, 0.5], ["F", "8l", 0, 0.2555, 0.3368]]}}, "values": {"formation_energy_eV_per_atom": -2.602, "energy_above_hull_meV_per_atom": 29, "cohesive_energy_eV_per_atom": 3.51, "band_gap_eV": 4.19, "gap_is_direct": false, "least_direct_gap_eV": 4.44, "density_g_per_cm3": 5.57, "volume_Å3_per_atom": 15.1, "magnetic_order": "none", "dimensions_of_bonding": 3, "is_polar": false, "nearest_neighbours_Å": {"Cd–F": 2.19, "Rb–F": 2.86}, "neighbours": {"Rb": "10 F (2 at 2.86 and 8 at 2.97 Å)", "Cd": "7 F (1 at 2.19 and 6 at 2.31 Å)", "F1": "2 Cd at 2.19 Å (180° apart) and 2 Rb at 2.86 Å", "F2": "3 Cd at 2.31 Å and 2 Rb at 2.97 Å"}, "shortest_distances_of_other_pairs_Å": {"Rb–Rb": 3.53, "Cd–Cd": 3.53, "Rb–Cd": 3.61}, "lowest_mixture_of_other_formulas": [{"formula": "RbCdF3", "space_group": "Pm-3m", "share_of_atoms": 0.625, "formation_energy_eV_per_atom": -2.712, "structure_is_from": "the Materials Project"}, {"formula": "CdF2", "space_group": "Fm-3m", "share_of_atoms": 0.375, "formation_energy_eV_per_atom": -2.495, "structure_is_from": "the Materials Project"}], "energy_above_that_mixture_meV_per_atom": 29}, "notes_on_the_results": {"notes": ["Through its 7 F, Cd shares edges with 6 Cd, and a corner with 1 Cd. That count leaves out Rb.", "The relaxed crystal is itself among the listed phases, one from Alexandria.", "No moments survive from a start with parallel spins.", "The band gap is indirect, from the zone-boundary point k = (0.5, 0.5, 0) to Γ. The least direct gap lies at Γ. Here k is in the reciprocal axes of the conventional cell."]}, "run_times": {"relaxation_and_ground_state": ["The learned potential PET-MAD, first guess at the structure, which DFT may not use (8 atoms): 11 s on 4 vCPUs (AMD EPYC).", "r²SCAN single point, 2 runs (8 atoms): 11 s (80 k-points, spin-polarised) and 11 s (432 k-points) on 4 vCPUs.", "r²SCAN relaxation (8 atoms, 80 k-points, 5 steps): 19 s on 4 vCPUs (Intel Xeon).", "r²SCAN single point with band energies, 2 runs (8 atoms, 80 k-points): 7 s (bands at 27 k-points) and 10 s (bands at 97 k-points) on 4 vCPUs (AMD EPYC).", "Together these used 4.6 vCPU-minutes."]}}